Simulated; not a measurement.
{"formula": "YZr3N4", "space_group": "Cmmm", "property": "surface energy and work function", "of": {"face": "(1 1 0)", "termination": "half a plane of YZr, with 2 N at 1.39 Å beneath it as cut"}, "method": {"name": "r²SCAN on a slab", "program": "dft", "known_error": "In our r²SCAN tests, work functions were 0.2 eV too low on average and up to 0.7 (37 faces of 16 crystals), and five elements' mean surface energies within 21% of measurement; compounds' are untested."}, "notes": ["The surface stress is rough: in our test on one face of a metal, it went from 0.8 to 1.9 N/m with the mesh and the thickness.", "The cut leaves half of one plane on each side, and a face that ends in a whole plane can have very different values.", "The slab is bare and stoichiometric. A learned potential (PET-OMat) chose its cut and starting positions, from which r²SCAN relaxed it. A reconstruction may have been missed, and no other thickness was tried."], "structure": {"cell": {"a": 6.589, "b": 9.304, "c": 3.284}, "sites": [["Y", "2a", 0, 0, 0], ["Zr", "2b", 0.5, 0, 0], ["Zr", "4f", 0.25, 0.25, 0.5], ["N", "4h", 0.2618, 0, 0.5], ["N", "4i", 0, 0.2554, 0]], "relaxed_in": "r²SCAN", "starting_structure": "a calculated one from the Alexandria database", "slab": {"atoms": 48, "thickness_A": 16.1, "surface_cell": {"a": 6.57, "b": 6.58, "gamma": 60.1}}}, "values": {"surface_energy_J_per_m2": 2.54, "work_function_eV": 3.67, "tensile_surface_stress_averaged_over_directions_N_per_m": 1.2, "outer_atoms_move_out_from_slab_middle_A": {"Zr": -0.36, "Y": -0.04}}, "ground_state": {"method": "r²SCAN", "program": "dft", "energy_above_hull_meV_per_atom": 22, "magnetic_order": "none"}, "notes_on_the_results": {"notes": ["The cut breaks 26.7 Y–Zr (3.29 Å), 21.4 Zr–Zr (3.28 to 3.29 Å), 16.0 Y–N (2.38 Å), 16.0 Zr–N (2.33 Å) and 5.3 Y–Y (3.28 Å) bonds per nm², for the two new faces together."]}, "run_times": {"this_property": ["The learned potential PET-OMat, first guess at the structure, which DFT may not use (8 atoms): 11 s on 4 vCPUs (AMD EPYC).", "The learned potential PET-OMat, screening and relaxations of candidate slabs, 3 runs (at most 112 atoms): from 25 s (1 face) to 2.7 min (13 faces) on 16 vCPUs (AMD EPYC), summing to 4.1 min.", "r²SCAN relaxation in a fixed cell, 3 runs (cell with vacuum): from 32 s (24 atoms, 66 k-points, 6 steps) to 75 s (48 atoms, 36 k-points, 7 steps) on 16 vCPUs (AMD EPYC), summing to 2.4 min.", "r²SCAN single point, 6 runs: from 14 s (8 atoms, 2,142 k-points) to 49 s (48 atoms, 81 k-points, cell with vacuum) on 16 vCPUs (AMD EPYC), summing to 2.9 min.", "Together these used 2.5 vCPU-hours.", "These runs were for 3 cuts of its faces together."]}}